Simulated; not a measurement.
{"formula": "Y(NH3)5(BH4)3", "space_group": "P6_3", "property": "relaxed structure and formation energy", "method": {"name": "r²SCAN+rVV10", "program": "dft", "known_error": "On molecular and organic crystals with hydrogen in our tests, none with a Hubbard U, it put 14 formation energies 0.1 eV per atom below their measured enthalpies, and made volumes 5% too small, on average. Its competing phases and elements may have used any of our builds. Put on one zero, their energies agreed within 0.13 meV per atom in nine of ten, but about one magnetic run in fifty ended in another state."}, "notes": ["DFT took every step of the relaxation. No distortion of lower symmetry was looked for, except any that an order of spins or orbitals brings, so the crystal may be unstable against one.", "The hull is built from a list of measured and predicted phases of these elements, in the same method. Most of those were relaxed by a learned potential and then loosely by DFT, which in a few left the potential's cell as it was.", "In our tests the cohesive energies of 22 transition metals missed by 0.4 eV per atom on average, and a compound carries its elements' errors in proportion.", "The formation energy leaves out zero-point energy, which matters with so much hydrogen, and in our tests those of compounds rich in N–H bonds lay 0.06 to 0.19 eV per atom below their measured enthalpies.", "The cohesive energy is relative to free atoms, and not to free molecules.", "A label such as N1 counts that element's sites, in the structure's order.", "In a crystal of molecules, the gap in r²SCAN+rVV10 was typically 35 to 45% narrower than by G₀W₀ in our tests."], "structure": {"cell": {"a": 9.124, "c": 9.247}, "sites": [["N", "2b", "1/3", "2/3", 0], ["N", "2b", "1/3", "2/3", 0.5274], ["N", "6c", 0.0681, 0.39, 0.3131], ["H", "6c", 0.0472, 0.6665, 0.3648], ["H", "6c", 0.0246, 0.218, 0.7177], ["H", "6c", 0.066, 0.2922, 0.2583], ["H", "6c", 0.0383, 0.6071, 0.7858], ["H", "6c", 0.054, 0.3533, 0.4186], ["H", "6c", 0.0778, 0.6437, 0.1524], ["H", "6c", 0.1519, 0.471, 0.7419], ["H", "6c", 0.2292, 0.5682, 0.5742], ["H", "6c", 0.2358, 0.5598, 0.9557], ["Y", "2b", "1/3", "2/3", 0.2692], ["B", "6c", 0.0136, 0.3425, 0.7444]], "relaxed_in": "r²SCAN+rVV10", "before_relaxation": {"source": "a calculated one from the Materials Project", "space_group": "P6_3", "cell": {"a": 8.743, "c": 10.142}, "sites": [["N", "2b", "1/3", "2/3", 0], ["N", "2b", "1/3", "2/3", 0.4953], ["N", "6c", 0.057, 0.3799, 0.3245], ["H", "6c", 0.01, 0.6833, 0.3317], ["H", "6c", 0.0353, 0.215, 0.6673], ["H", "6c", 0.0373, 0.2732, 0.269], ["H", "6c", 0.0551, 0.6124, 0.8126], ["H", "6c", 0.057, 0.3409, 0.4201], ["H", "6c", 0.0808, 0.6385, 0.1512], ["H", "6c", 0.1721, 0.478, 0.7045], ["H", "6c", 0.2259, 0.6644, 0.5379], ["H", "6c", 0.2368, 0.5509, 0.9591], ["Y", "2b", "1/3", "2/3", 0.2586], ["B", "6c", 0.0306, 0.3415, 0.7144]]}}, "values": {"formation_energy_eV_per_atom": -0.366, "energy_above_hull_meV_per_atom": 35, "cohesive_energy_eV_per_atom": 3.43, "band_gap_eV": 5.45, "gap_is_direct": false, "least_direct_gap_eV": 5.57, "density_g_per_cm3": 1.09, "volume_Å3_per_atom": 9.26, "magnetic_order": "none", "dimensions_of_bonding": 0, "is_polar": true, "nearest_neighbours_Å": {"N–H": 1.02, "H–B": 1.21, "N–Y": 2.39}, "neighbours": {"N1, N2 and N3": "3 H at 1.02 Å and 1 Y at 2.39 to 2.51 Å", "H1 and H6": "1 B at 1.23 to 1.24 Å and 1 Y at 2.48 to 2.76 Å", "H2 and H7": "1 B at 1.21 to 1.22 Å", "H3, H4, H5, H8 and H9": "1 N at 1.02 Å", "Y": "5 N (1 at 2.39, 1 at 2.49 and 3 at 2.51 Å) and 6 H (3 at 2.48 and 3 at 2.76 Å)", "B": "4 H at 1.21 to 1.24 Å"}, "lowest_mixture_of_other_formulas": [{"formula": "H2", "space_group": "I4/mmm", "share_of_atoms": 0.5, "formation_energy_eV_per_atom": -0.004, "structure_is_from": "the Materials Project"}, {"formula": "NH3", "space_group": "P2_13", "share_of_atoms": 0.222, "formation_energy_eV_per_atom": -0.365, "structure_is_from": "the Materials Project"}, {"formula": "BN", "space_group": "P6_3/mmc", "share_of_atoms": 0.167, "formation_energy_eV_per_atom": -1.409, "structure_is_from": "the Materials Project"}, {"formula": "YH3", "space_group": "P6_3cm", "share_of_atoms": 0.111, "formation_energy_eV_per_atom": -0.739, "structure_is_from": "the Materials Project"}], "energy_above_that_mixture_meV_per_atom": 35}, "notes_on_the_results": {"notes": ["The strongest bonds, judged by their lengths, form separate YB₃N₅H₂₇ groups, and the shortest contact between those is H–H at 1.75 Å. Between atoms other than H it is N–B at 3.56 Å.", "The formation energy is relative to N₂ molecules, H₂ molecules, hcp Y (ferromagnetic in r²SCAN+rVV10, unlike the real metal; the moments lower that metal by about 40 meV per Y atom) and α-rhombohedral B.", "No moments survive from a start with parallel spins.", "The band gap is indirect, from A to K. The least direct gap lies at a point near k = (0, 0, 0.13). Here k is in the reciprocal axes of the conventional cell."]}, "run_times": {"relaxation_and_ground_state": ["The learned potential PET-MAD, first guess at the structure, which DFT may not use (72 atoms): 52 s on 4 vCPUs (AMD EPYC).", "r²SCAN+rVV10 single point, 2 runs (72 atoms, 3×3×3 k-mesh, spin-polarised): 16 to 17 s each on 16 vCPUs (AMD EPYC).", "r²SCAN+rVV10 relaxation, 6 runs (72 atoms): from 11 s (3×3×3 k-mesh, 2 steps) to 32 s (18 k-points, 13 steps) on 16 vCPUs (AMD EPYC), summing to 2.1 min.", "r²SCAN+rVV10 single point with band energies, 2 runs (72 atoms, 3×3×3 k-mesh): 20 s (bands at 30 k-points) and 29 s (bands at 48 k-points) on 16 vCPUs (AMD EPYC).", "Together these used 59 vCPU-minutes."]}}